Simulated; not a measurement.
{"formula": "NiSi", "space_group": "Pnma", "property": "the elastic constants, and the bulk, shear and Young's moduli", "method": {"name": "small strains, starting from the crystal as relaxed in revPBE", "program": "our DFT code", "run_in": "revPBE", "as_run": ["Our DFT code strained the relaxed crystal, in revPBE."], "in_general": "The cell is strained slightly along each independent direction, its atoms are relaxed, and the elastic constants are read from the stresses, in the ground state's own method and magnetic order. The moduli are Hill's means for a dense polycrystal at 0 K. They say how a perfect crystal gives at first, and nothing of when it yields or breaks. Our DFT code, VASP or ABINIT gives the forces and stresses, and our own scripts fit the constants to them. Outside our DFT code they also relax the atoms, and they correct VASP's stress for its cutoff."}, "notes": ["Our DFT code strained the relaxed crystal, in revPBE."], "caution": "Some of these results are doubtful; see the notes after them.", "values": {"bulk_modulus_in_GPa": 160, "shear_modulus_in_GPa": 76, "Young's_modulus_in_GPa": 196}, "structure": {"cell": {"a": 5.204, "b": 3.375, "c": 5.651}, "sites": [["Ni", "4c", 0.0079, 0.25, 0.1885], ["Si", "4c", 0.179, 0.25, 0.5831]], "relaxed_in": "revPBE", "starting_structure": "a measured one from the Crystallography Open Database"}, "notes_on_the_results": {"notes": ["Elastic constants in GPa (atoms relaxed under strains of about 2%, x along a and y in the plane of a and b): C₁₁ = 258, C₁₂ = 156, C₁₃ = 87.7, C₂₂ = 204, C₂₃ = 139, C₃₃ = 221, C₄₄ = 102, C₅₅ = 124, C₆₆ = 122.", "A polycrystal, by Hill's mean: bulk modulus 160 GPa, shear modulus 75.7 GPa, Young's modulus 196 GPa, Poisson's ratio 0.30. The crystal is so anisotropic that the mean is only a rough guide, since Reuss's and Voigt's bounds put the shear modulus between 61.8 and 89.7 GPa."]}, "run_times": {"this_calculation": ["Our DFT code, revPBE relaxation in a fixed cell for the elastic constants, 6 runs (8 atoms, 3,120 k-points): from 34 s (4 steps) to 2.0 min (5 steps) on 16 vCPUs, summing to 7.0 min."]}}